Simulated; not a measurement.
{"fragment": "Rh(CH2CHCH2)3", "formula": "RhC9H15", "covered_by": "NH*, 9 in the cell, or 5.7 a nm²", "face": "Rh(111)", "about": "Part of a network of reactions for the thermal atomic layer deposition of Rh on itself. The slab was cut from the crystal at rev-vdW-DF2's lattice (a = 3.811 Å), and is 6.6 Å thick, with its lowest 50% of atoms held. In rev-vdW-DF2's tests of this slab with Cl, CO and an adatom, a finer k-mesh than the energies' moved an energy of adsorption by up to 0.01 eV (0.6%), a wider cell (where the site was the same) by 0.04 eV (2.1%), and more held layers by 0.06 eV (3.0%), where the percentages are of those energies' mean size. The clean slab has no moment in rev-vdW-DF2, but r²SCAN+rVV10 has a magnetic state that is 3 meV an atom lower, which isn't used.", "method": "Plane-wave PAW DFT in our DFT code. rev-vdW-DF2 made the structures and vibrations, from starts that learned potentials proposed, and r²SCAN+rVV10, optB88-vdW and RPBE are single points on those structures. optB88-vdW is close kin to rev-vdW-DF2, so their agreement shows little. RPBE has no dispersion, so it binds large fragments too weakly, to the slab and to each other. A star marks what is adsorbed. Energies are electronic, with no zero-point energy unless they say so. PET-MAD ran with D3 dispersion. The slab is Rh100, with its lowest 50 atoms held, in a cell of 1.57 nm² by 27.5 Å, with a dipole correction. Its k-mesh is 2×2 shifted for structures and 3×3 for energies, which are extrapolated from a Gaussian smearing of 0.2 eV. Each energy had a search for lower electronic states. rev-vdW-DF2's also tested for a magnet, and the other methods have spin only where it found one. In a bond or a structure the slab's atoms are marked (s) and the layer's (l), and z is from the slab's highest atom under the layer alone. Atoms count as bonded within 1.22 times the sum of their covalent radii plus 0.1 Å, and hollows of different stacking aren't told apart. Wavenumbers are with the slab held still, so by the reduced mass the stretch of a bond to one of its atoms is too low, by up to about half where that atom is much the lighter. The layer is held still too, so the stretch of a heavy atom's bond to one of its light atoms can be several times too low. The layer's copies are spectators, and whatever the equation names is added to them. Every structure has that same count, which stay whole on the slab but are arranged anew, and its energy is taken against the layer alone, as its own search arranged it, which needn't be the lowest way. What is added can squeeze the spectators into the rest of a small cell, which can cost more than on a wide face at this coverage. Only a metal atom that is added, bare or in a complex, may bond to spectators, and not if one of its ligands is their like. Any other bond to one counts as another species, and so as another step. Whether such a layer would form, or last at a process's temperature, isn't tested here.", "the_layer_alone_in_rev-vdW-DF2": {"copies_by_their_bonds": {"N to 3 Rh": 9}}, "known_errors": ["Against 9 binding energies of H, O and small molecules on Ru, Rh and Ir, derived from measurements, the mean absolute error was 0.33 eV (29% of the mean size) in rev-vdW-DF2, 0.49 (43%) in r²SCAN+rVV10, 0.33 (29%) in optB88-vdW and 0.29 (25%) in RPBE. In rev-vdW-DF2, all of them were too strong. RPBE's error is mostly that of NH₃ and two alkanes, which it binds too weakly or not at all. In rev-vdW-DF2, 7 differences between them of over 0.2 eV (0.61 on average) were 25% off, and 100% had the right sign. So rev-vdW-DF2 missed our pass mark (0.2 eV and 25%, with differences under 50% off and 85% right in sign). Trends between faces are barely tested. No measured case had a halogen, a precursor or a large ligand, or was on Mo or a compound.", "In all 26 whole reactions that were checked against tabulated enthalpies (of metal halides, carbonyls and RuO₄), all four methods put the way from the gaseous precursor to the film too far uphill, by a mean 1.6 to 1.9 eV a molecule (47% to 57% of the mean size). Their spread doesn't show this error, and how it's shared among the steps is unknown.", "That check is of clean faces. Among spectators only two values were checked, water's binding among O on Ru and CO's barrier to burning among O on Rh (with 0.44 of a layer, against the measured 0.5), and the mean absolute error was 0.18 eV (20% of the mean size) in rev-vdW-DF2, 0.33 (37%) in r²SCAN+rVV10, 0.18 (21%) in optB88-vdW and 0.27 (30%) in RPBE. These are too few for a pass.", "A lower arrangement may exist. A fragment that is no step's reactant has seldom had such a start.", "Of 161 random states and tops on covered faces, a search twice as long from another seed found one lower by over 0.1 eV for 29 (18%), by 1.12 eV at most, and only a higher one for 25. It found one for 1 of the 2 that had none.", "In 14 random cases with no spin in the narrower cells, VASP's r²SCAN+rVV10 gave the saddles' heights over their two ends within 0.008 eV of this program's on average (1.0% of their mean size), and 0.04 eV at worst."], "search": "The learned potential PET-MAD relaxed 56 starts, and then 32 changes to the lowest. The starts brought the free molecule down onto the layer or into a hole in it, or took its poses from the clean face, so a lower form may lie behind a barrier. One more had DFT's state on the clean face, held while the spectators settled. Some were set aside, as it broke up (1 start). Another learned potential relaxed the lowest again. DFT relaxed 6 of the proposed structures.", "reaction": "Rh(CH2CHCH2)3(g) → Rh(CH2CHCH2)3*", "its_energy_eV": {"covered": {"rev-vdW-DF2": -0.73, "r²SCAN+rVV10": -0.9, "optB88-vdW": -0.9, "RPBE": 0.23, "range": "1.13 eV, 164% of their mean size (0.17 eV without RPBE)", "signs": "differ, but only by RPBE's"}, "clean": {"rev-vdW-DF2": -2.86, "r²SCAN+rVV10": -3.39, "optB88-vdW": -2.84, "RPBE": -0.22}}, "rise_from_the_clean_face_eV": {"rev-vdW-DF2": 2.13, "r²SCAN+rVV10": 2.49, "optB88-vdW": 1.94, "RPBE": 0.45, "range": "2.04 eV, 116% of their mean size (0.55 eV without RPBE)", "signs": "agree"}, "in_rev-vdW-DF2": {"bonded": "it lies clear of the slab", "bonded_on_the_clean_face": "Rh to 3 Rh; C to 1 Rh (×3); C to 2 Rh; H to 1 Rh", "bonds_to_the_slab_Å": "none, and the nearest contact is 3.15 Å", "own_bonds_Å": {"Rh1–C2": 2.19, "Rh1–C5": 2.14, "C2–C5": 1.42, "Rh1–C7": 2.26, "C5–C7": 1.41, "Rh1–C10": 2.21, "Rh1–C13": 2.17, "C10–C13": 1.42, "Rh1–C15": 2.26, "C13–C15": 1.41, "Rh1–C18": 2.23, "Rh1–C21": 2.14, "C18–C21": 1.41, "Rh1–C23": 2.21, "C21–C23": 1.42}, "bader_charge_e": -0.0, "bader_charges_e": {"Rh1": 0.52, "C2": -0.1, "C5": -0.07, "C7": -0.13, "C10": -0.11, "C13": -0.05, "C15": -0.14, "C18": -0.14, "C21": -0.06, "C23": -0.11}, "work_function_eV": {"the_layer_alone": 3.68, "with_it": 3.61}, "wavenumbers_cm-1": "29 35 39 49 68 73 101 129 156 186 194 202 289 314 329 332 359 375 383 395 403 532 542 555 740 754 761 771 776 790 874 879 892 903 906 908 911 920 933 961 965 972 998 1002 1007 1189 1190 1199 1208 1211 1215 1378 1381 1385 1454 1458 1459 1481 1484 1491 3009 3013 3015 3020 3026 3034 3035 3042 3063 3093 3098 3100 3113 3114 3118", "to_the_nearest_spectators_Å": ["H6–H(l) 2.54", "Rh1–H(l) 2.70", "C15–H(l) 2.74"], "structure_Å": "Rh1 0.00 0.00 4.84; C2 -1.51 -1.04 6.05; H3 -2.06 -0.27 6.60; H4 -1.18 -1.89 6.66; C5 -1.74 -1.23 4.67; H6 -1.51 -2.20 4.21; C7 -2.02 -0.13 3.84; H8 -2.58 0.72 4.23; H9 -2.09 -0.26 2.75; C10 -0.56 1.93 5.76; H11 -0.56 2.00 6.85; H12 -1.48 2.25 5.27; C13 0.67 2.05 5.08; H14 1.60 2.14 5.65; C15 0.72 1.81 3.69; H16 1.69 1.74 3.18; H17 -0.12 2.06 3.05; C18 1.27 -1.40 3.66; H19 0.77 -2.13 3.01; H20 2.01 -0.78 3.15; C21 1.36 -1.64 5.05; H22 0.89 -2.52 5.49; C23 1.85 -0.61 5.89; H24 1.83 -0.75 6.98; H25 2.64 0.05 5.52; H(l) -2.77 -3.03 2.17; H(l) 0.07 0.01 2.14; H(l) 1.30 4.00 2.15"}, "notes": ["Rh(CH2CHCH2)3* is bound differently on the clean face (Rh to 3 Rh; C to 1 Rh (×3); C to 2 Rh; H to 1 Rh), so the two faces' values are of unlike states."], "doubts": ["Some of these results are doubtful; see the notes after them."], "notes_on_the_results": {"doubts": ["On PET-MAD 8 of 64 starts of Rh(CH2CHCH2)3* on the clean face broke up, so it may split as it lands. Its state is only the lowest that stayed whole."]}, "run_times": ["a search for a fragment's layers with the learned potential PET-MAD (162 atoms): 2,649 s on 16 vCPUs (AMD EPYC).", "anneals by molecular dynamics, and relaxations with a learned potential, and not DFT (118 atoms): 111 s on one shared H100.", "relaxations with a learned potential, and not DFT, 2 runs (118 to 143 atoms): 1 to 4 s each on one shared H100.", "rev-vdW-DF2 relaxation of a slab in our DFT code, 10 runs (118 to 143 atoms): 83 to 1,516 s each on 16 vCPUs (AMD EPYC, AMD EPYC 9755, Intel Xeon).", "rev-vdW-DF2 single point on a slab in our DFT code, with a search for lower electronic states, 4 runs (118 to 143 atoms): 78 to 1,281 s each on 16 vCPUs (AMD EPYC).", "a search for a fragment's poses with the learned potential PET-MAD (125 atoms): 641 s on 16 vCPUs (AMD EPYC).", "a search for a fragment's poses among spectators with the learned potential PET-MAD (143 atoms): 372 s on 16 vCPUs (AMD EPYC).", "a search for spectators' places around a held fragment with the learned potential PET-MAD (143 atoms): 145 s on 16 vCPUs (Intel Xeon).", "r²SCAN+rVV10 single point on a slab in our DFT code, with a search for lower electronic states, 2 runs (118 to 143 atoms): 411 to 679 s each on 16 vCPUs (AMD EPYC).", "optB88-vdW single point on a slab in our DFT code, with a search for lower electronic states, 2 runs (118 to 143 atoms): 148 to 305 s each on 16 vCPUs (AMD EPYC, Intel Xeon).", "RPBE single point on a slab in our DFT code, with a search for lower electronic states, 2 runs (118 to 143 atoms): 116 to 295 s each on 16 vCPUs (AMD EPYC, Intel Xeon).", "a run of our DFT code that needed more memory (143 atoms): 2,177 s on 16 vCPUs (AMD EPYC 9755).", "rev-vdW-DF2 single point on a slab in our DFT code, with a search for lower electronic states (143 atoms): 1,038 s on 32 vCPUs (AMD EPYC 9755).", "rev-vdW-DF2 force constants of an adsorbate by finite differences in our DFT code, 5 runs (143 atoms): 1,312 to 2,442 s each on 16 vCPUs (AMD EPYC, Intel Xeon)."]}